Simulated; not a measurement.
{"formula": "Ca2US4", "space_group": "Pbam", "property": "band gap", "method": {"name": "HSE06, without phonons or spin–orbit coupling", "program": "dft", "known_error": "We have no test on such magnets, and in our tests on four magnetic dioxides of actinides HSE06 missed the measured gap by 0.3 eV on average."}, "notes": ["The least direct gap is taken within one spin.", "HSE06 with spin–orbit coupling isn't set up here for magnets.", "Spin–orbit coupling, which is left out, splits a partly filled f shell, and may change this gap markedly.", "Coordinates of k are in the reciprocal axes of the conventional cell.", "The remaining notes are on the crystal's structure and ground state.", "A partly filled 5f shell has several states in r²SCAN, and a calculation can end in one that is up to 0.1 eV per atom above the lowest, with another gap and another ranking of the magnetic orders.", "The ground state's moments on uranium are the spins alone, without the orbital moments that spin–orbit coupling brings. The real moments on uranium, and their order, may be quite different, or they may vanish.", "r²SCAN puts the filled 5f levels of uranium too high and the empty ones too low, so the real gap may be much wider than r²SCAN's.", "r²SCAN can choose the wrong magnetic order, or give one to a crystal that really has none."], "caution": "The crystal's structure or ground state is in some doubt; see the notes after the results.", "structure": {"cell": {"a": 7.032, "b": 11.898, "c": 4.107}, "sites": [["Ca", "4g", 0.084, 0.3171, 0], ["U", "2b", 0, 0, 0.5], ["S", "4g", 0.2471, 0.0433, 0], ["S", "4h", 0.1358, 0.7907, 0.5]], "relaxed_in": "r²SCAN", "starting_structure": "a calculated one from the Alexandria database"}, "values": {"band_gap_eV": 2.43, "gap_type": "indirect", "valence_top_at": "zone-boundary point k = (0.5, 0.5, 0)", "conduction_bottom_at": "zone-boundary point k = (0, 0, 0.5)", "least_direct_gap_eV": 2.56, "least_direct_gap_at": "zone-boundary point k = (0, 0, 0.5)", "band_gap_with_spin_orbit_eV": null}, "ground_state": {"method": "r²SCAN", "program": "dft", "energy_above_hull_meV_per_atom": 27, "band_gap_eV": 0.53, "band_gap_with_spin_orbit_eV": 0.42, "magnetic_order": "ferromagnetic", "kind_of_order_is_decided_in_this_method": false}, "notes_on_the_results": {"notes": ["Both edges belong to the majority spin.", "The remaining notes are on the crystal's structure and ground state.", "The magnetic order is undecided, since the lowest states are too close to rank with confidence.", "The gap depends on the order: in r²SCAN and on the same k-points, another state, with opposed spins and no net moment, has a gap that is 0.08 eV wider.", "A run with spin–orbit coupling can settle in several states, so it was started both afresh and from the saved density of a run without the coupling. The start from the density gives the values with the coupling, since it ended 23 meV per uranium atom below the fresh start, which had no gap, or one under 0.05 eV. These starts can't rule out a still lower state. Each run that read the density was on the DFT code, and its time includes a repeat of the run that saved it."]}, "run_times": {"this_property": ["HSE06 single point with band energies, 2 runs (14 atoms, 30 k-points, bands at 8 k-points, spin-polarised): 6.7 to 35 min each on 16 vCPUs (Intel Xeon).", "PBEsol+U single point, 3 runs (14 atoms, 8 k-points, spin-polarised): 26 to 74 s each on 4 vCPUs (Intel Xeon), summing to 2.5 min.", "PBEsol+U search for the lowest filling of the orbitals (14 atoms, 8 k-points, spin-polarised, light settings): 3.4 min on 4 vCPUs (Intel Xeon).", "Together these used 12 vCPU-hours."]}}